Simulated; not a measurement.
{"formula": "Ca3Au9Sb2", "space_group": "Immm", "property": "Mössbauer parameters", "of": {"nucleus": "121Sb"}, "method": {"name": "r²SCAN", "program": "dft", "known_error": "In our tests its isomer shifts missed 16 measured ones by 0.5 mm/s on average, and its quadrupole couplings missed 83 measured ones of various elements, three of them Sb's, by 10% in the median."}, "notes": ["The parameters are for atoms at rest. Velocities are for the γ ray of 37.13 keV. The coupling is eQVzz, for the ground level's tabulated quadrupole moment Q of −543 mb (Stone, IAEA, INDC(NDS)-0833, 2021).", "The isomer shift is against InSb, from the density at the nucleus by a straight line that is fitted to the measured shifts of 16 sites. In our tests that line put InSb itself at +0.47 mm/s, and not at zero. How well it ranks similar crystals hasn't been tested.", "Spin–orbit coupling is left out, which can move the gradients at and beside Au and Sb. In our tests it moved some heavy elements' by next to nothing, and Bi's in Bi₂Se₃ by over half.", "Where the asymmetry is near 1, the signs and Vzz's axis say little."], "values": {"sites": {"Sb": {"isomer_shift_mm_per_s": -1.24, "quadrupole_coupling_mm_per_s": -5.88, "Vzz_1e21_V_per_m2": 13.4, "asymmetry": 0.93, "Vzz_axis": "along a"}}}, "structure": {"cell": {"a": 4.391, "b": 10.358, "c": 13.55}, "sites": [["Ca", "2a", 0, 0, 0], ["Ca", "4i", 0, 0, 0.292], ["Au", "2d", 0.5, 0, 0.5], ["Au", "8l", 0, 0.2951, 0.1457], ["Au", "8l", 0, 0.3717, 0.344], ["Sb", "4h", 0, 0.1965, 0.5]], "relaxed_in": "r²SCAN", "starting_structure": "a calculated one from the Alexandria database"}, "ground_state": {"method": "r²SCAN", "program": "dft", "energy_above_hull_meV_per_atom": 98, "magnetic_order": "none"}, "notes_on_the_results": {"notes": ["By Löwdin's projections, Sb's valence shell holds 1.78 s and 3.70 p electrons, of which the p orbital along the axis of Vzz holds 1.16 electrons, and the two across it 1.27 each on average. These counts move charge from anions to cations, so they compare only between sites with like neighbours, and to about 0.03 electron. In our tests an imbalance of under 0.2 electron followed the gradient poorly. In a few test crystals an s electron was worth about −19 mm/s of shift, and a p electron +1."]}, "run_times": {"this_property": ["r²SCAN single point with electric field gradients, 2 runs (14 atoms): 7 s (288 k-points) and 18 s (648 k-points) on 16 vCPUs (AMD EPYC).", "r²SCAN single point (14 atoms, 288 k-points): 25 s on 16 vCPUs (Intel Xeon).", "Together these used 13 vCPU-minutes."]}}